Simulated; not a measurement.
{"formula": "KAgZrSeS2", "space_group": "P2_1/m", "property": "relaxed structure and formation energy", "method": {"name": "r²SCAN", "program": "dft", "known_error": "On compounds other than oxides and halides in our tests, it missed measured formation enthalpies by 0.06 eV per atom and volumes by 1.6% on average. Its competing phases and elements may have used any of our builds. Put on one zero, their energies agreed within 0.13 meV per atom in nine of ten, but about one magnetic run in fifty ended in another state."}, "notes": ["A learned potential took the relaxation's first steps, and DFT finished it. No distortion of lower symmetry was looked for, except any that an order of spins or orbitals brings, so the crystal may be unstable against one.", "The hull is built from a list of measured and predicted phases of these elements, in the same method. Most of those were relaxed by a learned potential and then loosely by DFT, which in a few left the potential's cell as it was.", "In our tests the cohesive energies of 22 transition metals missed by 0.4 eV per atom on average, and a compound carries its elements' errors in proportion.", "A label such as S1 counts that element's sites, in the structure's order.", "Our list of phases has no other structure of this formula, so none was compared.", "r²SCAN puts Cu's and Ag's filled d levels too high, so such a compound's gap is typically 0.6 to 1.1 eV too narrow, and can close."], "caution": "Some of these results are doubtful; see the notes after them.", "values": {"formation_energy_eV_per_atom": -1.364, "energy_above_hull_meV_per_atom": 0, "cohesive_energy_eV_per_atom": 4.34, "band_gap_eV": 0.61, "gap_is_direct": false, "least_direct_gap_eV": 0.69, "density_g_per_cm3": 4.33, "volume_Å3_per_atom": 24.36, "magnetic_order": "none", "dimensions_of_bonding": 3, "is_polar": false, "nearest_neighbours_Å": {"Ag–S": 2.49, "Zr–S": 2.61, "Zr–Se": 2.66, "K–S": 3.2}, "neighbours": {"K": "5 S (2 at 3.20, 2 at 3.37 and 1 at 3.43 Å), 3 Se (2 at 3.43 and 1 at 3.97 Å), 3 Ag (2 at 3.75 and 1 at 3.98 Å) and 2 K at 3.88 Å", "Ag": "1 S at 2.49 Å, 3 Se (2 at 2.68 and 1 at 2.80 Å), 2 Ag at 2.79 Å and 2 Zr at 3.19 Å [AgSSe₃ tetrahedron, angles 93 to 119°]", "Zr": "5 S (2 at 2.61, 1 at 2.63 and 2 at 2.64 Å), 1 Se at 2.66 Å and 2 Ag at 3.19 Å [ZrS₅Se octahedron, angles 82 to 103°]", "Se": "1 Zr at 2.66 Å, 3 Ag (2 at 2.68 and 1 at 2.80 Å) and 3 K (2 at 3.43 and 1 at 3.97 Å)", "S1": "1 Ag at 2.49 Å, 2 Zr at 2.61 Å and 3 K (2 at 3.37 and 1 at 3.43 Å)", "S2": "3 Zr (1 at 2.63 and 2 at 2.64 Å) and 2 K at 3.20 Å"}, "shortest_distances_of_other_pairs_Å": {"Zr–Zr": 3.88}, "lowest_mixture_of_other_formulas": [{"formula": "KAgZrS3", "space_group": "P2_1/m", "share_of_atoms": 0.667, "formation_energy_eV_per_atom": -1.38, "structure_is_from": "Alexandria"}, {"formula": "KAgZrSe3", "space_group": "P2_1/m", "share_of_atoms": 0.333, "formation_energy_eV_per_atom": -1.272, "structure_is_from": "Alexandria"}], "energy_above_that_mixture_meV_per_atom": -19}, "structure": {"cell": {"a": 8.313, "b": 3.88, "c": 9.579, "beta": 108.85}, "sites": [["K", "2e", 0.2264, 0.25, 0.2522], ["Ag", "2e", 0.0742, 0.25, 0.6056], ["Zr", "2e", 0.6814, 0.25, 0.1544], ["Se", "2e", 0.7272, 0.25, 0.4424], ["S", "2e", 0.1224, 0.25, 0.8756], ["S", "2e", 0.5398, 0.25, 0.8666]], "relaxed_in": "r²SCAN", "before_relaxation": {"source": "a calculated one from the Open Quantum Materials Database", "space_group": "P2_1/m", "cell": {"a": 8.229, "b": 3.893, "c": 9.843, "beta": 109.79}, "sites": [["K", "2e", 0.2391, 0.25, 0.2619], ["Ag", "2e", 0.0746, 0.25, 0.6076], ["Zr", "2e", 0.6849, 0.25, 0.1537], ["Se", "2e", 0.7212, 0.25, 0.4359], ["S", "2e", 0.1135, 0.25, 0.8699], ["S", "2e", 0.5427, 0.25, 0.8718]]}}, "notes_on_the_results": {"notes": ["With a gap as narrow as this crystal's, r²SCAN can put the wrong valley lowest, as it does in Ge.", "Through its 3 Se and 1 S, Ag shares edges with 2 Ag and 2 Zr, and corners with 2 Ag (Ag–Se–Ag 93°) and 1 Zr. Through its 1 Se and 5 S, Zr shares edges with 2 Ag and 4 Zr, and a corner with 1 Ag. That count leaves out K.", "The formation energy is relative to bcc K, fcc Ag, ω-Zr (lower in r²SCAN than its usual form), trigonal Se and orthorhombic S₈.", "No moments survive from a start with parallel spins.", "The band gap is indirect, from Γ to the zone-boundary point k = (0, 0, 0.5). The least direct gap lies at Γ. Here k is in the reciprocal axes of the conventional cell."]}, "run_times": {"relaxation_and_ground_state": ["The learned potential PET-MAD, first guess at the structure, which DFT may not use (12 atoms): 12 s on 4 vCPUs (AMD EPYC).", "r²SCAN single point, 3 runs (12 atoms): from 16 s (36 k-points, spin-polarised) to 19 s (144 k-points) on 4 vCPUs (AMD EPYC), summing to 53 s.", "r²SCAN relaxation (12 atoms, 60 k-points, 7 steps): 15 s on 16 vCPUs (AMD EPYC).", "r²SCAN single point with band energies (12 atoms, 80 k-points, bands at 137 k-points): 16 s on 16 vCPUs (AMD EPYC).", "r²SCAN single point with band energies, 2 runs (12 atoms, 80 k-points): 16 s (bands at 11 k-points) and 18 s (bands at 21 k-points) on 4 vCPUs (AMD EPYC).", "Together these used 15 vCPU-minutes."]}}